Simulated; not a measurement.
{"subject": "3C-SiC with B on 3.12% of the C sites (1.5×10²¹ cm⁻³)", "series": ["Dopants on 3.12% of the C sites of 3C-SiC (1.5×10²¹ cm⁻³)", "B on C in 3C-SiC"], "host": {"name": "3C-SiC", "space_group": "F-43m", "conventional_vectors_ang": {"a": [4.357, 0.0, 0.0], "b": [0.0, 0.0, 4.357], "c": [0.0, -4.357, 0.0]}, "about": "Its lattice was relaxed beforehand in our DFT code, with r²SCAN.", "conduction_edge_at": "X", "valence_edge_at": "Γ"}, "cell": {"about": "One neutral dopant in a periodic cell with the undoped lattice, so the dopants form an ordered array, all of them substitutional, with no pairs, clusters or compensating defects. It doesn't show whether so much can be dissolved, or how much of it would be active in a real sample. In particular, one neutral dopant can't form a negative DX centre by taking another's electron.", "formula": "Si32C31B", "nearest_dopants_apart_ang": 8.7, "vectors_ang": [[8.713, 0.0, 0.0], [0.0, 8.713, 0.0], [0.0, 0.0, 8.713]]}, "structure": {"method": "r²SCAN in VASP 6.6.1 (our patched build), on a k-mesh of 3×3×3, through Γ, with our own optimiser. PBEsol first relaxed 6 starts with no symmetry in a cell of 64 atoms: the dopant on its site, with its neighbours moved out or in, with a bond broken in either of two ways, and shaken. r²SCAN then relaxed the lowest few there, each with the symmetry that it nearly had, and the best once more with no symmetry and a bond stretched. A form with less symmetry is taken only if it's lower by about 0.03 eV. In r²SCAN, a dopant whose valence differs from the replaced atom's began with a moment, and unless one is given lost it, or was lower without it. A hybrid's own relaxation, which wasn't run, might trap a carrier that this leaves free.", "site": "C site, beside 4 Si", "point_group": "-43m", "keeps_the_site's_symmetry": true, "dopant's_move_ang": 0.0, "bonds_ang": ["Si 1.927", "Si 1.927", "Si 1.927", "Si 1.927"], "the_replaced_atom's_bonds_ang": ["Si 1.887", "Si 1.887", "Si 1.887", "Si 1.887"], "atoms_near_the_dopant_ang": ["B 0.000 0.000 0.000", "Si -1.112 1.112 1.112", "Si -1.112 -1.112 -1.112", "Si 1.112 1.112 -1.112", "Si 1.112 -1.112 1.112", "C 2.197 0.000 -2.197", "C 2.197 -2.197 0.000", "C 0.000 2.197 2.197", "C 0.000 2.197 -2.197", "C 0.000 -2.197 2.197", "C 0.000 -2.197 -2.197", "C 2.197 0.000 2.197", "C 2.197 2.197 0.000", "C -2.197 0.000 2.197", "C -2.197 0.000 -2.197", "C -2.197 2.197 0.000", "C -2.197 -2.197 0.000", "Si -1.089 1.089 -3.266", "Si -1.089 3.266 -1.089", "Si -1.089 -3.266 1.089", "Si -1.089 -1.089 3.266", "Si 1.089 1.089 3.266", "Si 1.089 3.266 1.089", "Si 1.089 -3.266 -1.089", "Si 1.089 -1.089 -3.266", "Si 3.266 1.089 1.089", "Si 3.266 -1.089 -1.089", "Si -3.266 1.089 -1.089", "Si -3.266 -1.089 1.089"]}, "lattice_strain": {"method": "r²SCAN in VASP 6.6.1 (our patched build): the doped cell's stress, less the undoped cell's and corrected for the plane waves' cutoff and the forces left on its atoms, over the host's stiffness. This is the strain that would free the cell, to first order, averaged over the dopant's orientations. It includes the free carriers' own effect. The bands below are at the undoped lattice, and the gap's further change is the undoped host's under this strain, in r²SCAN.", "known_error": "Against measured lattices, for 17 dopants in Si, Ge, diamond, GaAs, GaSb and two oxides, the median error in the strain over the dopants' density was 0.25 Å³, or 9%, with every sign right, which passed our check. In those oxides, Nb's in SrTiO₃ was 1% too large, and Sn's in In₂O₃ 37% too small. It has no layered host.", "mean_linear_strain_percent": 0.246, "linear_strain_over_the_dopants'_density_ang3": 1.63, "gap's_further_change_eV": 0.005}, "bands": {"method": "Each method is a self-consistent run in VASP 6.6.1 (our patched build) on the structure above, with a Gaussian smearing of 0.08 eV and no spin–orbit coupling. Our own script unfolds its orbitals by projecting them on the host's Bloch states. A doped cell's band edge is where most of the weight of the host's edge state has gone, so the dopant's own states may lie in the gap beyond it. Where the dopant splits degenerate states, an edge or valley is the mean of those that fold onto one k-point of the cell. Changes are from the same cell with no dopant, and an edge's own shift is against the mean potential at the cores of the host's atoms beyond the dopant's neighbours. A share on an atom is that of the weight within all the atoms' spheres. Carriers count as free where over half of their orbital (or 35%, if that gives a whole number of them) lies on the host's few states nearest the edge, or nearly all on its nearest dozen, and the edge itself holds some. Two filled orbitals that share one such state evenly count as one. The plane waves reach 430 eV, with the PAW files B_GW, C_GW and Si_GW. The undoped host's Fermi surface for that many carriers comes from fine k-meshes of its primitive cell, in the same method, at 0 K, and gives the rigid bands' values. The unfolded band's shift and slope at 4 pairs of k-points then give the values with the dopant, and those with the same carriers in a uniform background in its place. Those points lie away from the array's Bragg planes, on HSE06's surface for the nearest of 0.5, 1, 2 or 3 carriers in the cell. An ordered array also slows an orbital just by mixing in the host's states that it folds nearby, as a random alloy wouldn't. So the slope is divided by that which the same mixture of up to 14 of the nearest would have in the rigid bands. The Fermi level and the edges keep the array's repulsion between those states, except among nearly level ones, whose mean is taken. The optical mass is ne²/ε₀ωp², with ωp unscreened, so a measured plasma edge lies lower by about √ε∞. It has no enhancement by phonons. None of these functionals has the carriers' dynamical screening, which narrows a real doped crystal's gap, and only the hybrid has part of their exchange. The array folds host states near the valence edge onto each other, and the dopant's self-consistent potential mixes them. The scattering potential is the root-mean-square matrix element between those that first become nearly level, about 0.16 eV from the edge and 0.72 Å⁻¹ apart, times the cell's volume. Where a second band is nearly level at the same wavevector, the mean includes the element with it too, which may be zero by symmetry. In the Born approximation the rate of scattering between them goes as its square. It isn't a mobility, and says nothing of scattering between other states. It's left out where the dopant mixes them strongly with further levels. Levels are from the doped cell's valence edge, and their ranges are over the k-points that were run. The dopant's own are the states with over a quarter of their weight on it, within the energies that were looked at. For these levels, an edge that isn't well defined is taken as the undoped cell's, aligned by the potential at the cores, or, in a cell with no free carriers or partly filled band, as its lowest empty level, if that is higher.", "known_error": "The masses missed our check against measured plasma energies: for 10 pairs of host and dopant, HSE06's median error was 32%, and the meta-GGAs' 19 to 34%. In HSE06, Mo in In₂O₃ got no mass, and counts as a miss. P in Ge was within 1%, Sn in In₂O₃ about 10% too light, C in GaAs 45% too heavy, and Nb in SrTiO₃ 65% too light. Two labs' masses for Al in ZnO themselves differ by a factor of 1.8. The rise of the absorption edge, or of the Fermi level over the valence edge, missed our check: for 10 donors in oxides and GaN, HSE06's was always above the measured one, by a median of 0.24 eV, or 82%, and the meta-GGAs' by 0.23 to 0.29 eV. It had the right order in 39 of the 41 pairs of one lab's samples that differ by over 0.05 eV. The gap's narrowing by carriers missed our check: for Si in β-Ga₂O₃ and Zn in GaAs, HSE06 gave only about 12% of that inferred from measurements, and the meta-GGAs about 5%. Which of a dopant's carriers are bound, and its own levels, weren't checked against measurements, and one dopant in a cell can't be a mixture of charge states. Mo on 6.25% of In₂O₃'s In sites has no free electrons here in HSE06, though measured Mo-doped films have 2 to 5×10²⁰ cm⁻³. In our tests on F in ZnO and Al in Si, a cutoff of 620 eV with finer grids moved the meta-GGAs' change of gap, Fermi level and mass by at most 1%. For Al in 54 atoms of Si, a finer k-mesh moved HSE06's by 3%, 1% and under 1%. The array's shape matters. For 147 dopants in two shapes of cell, scaled to one concentration, r²SCAN's change of gap differed by a median of 0.012 eV (28% of it), and for one in ten by over 0.04 eV, or more than its own size. Between two shapes of cell, for 120 donors and acceptors in r²SCAN, the dopant's effect on the Fermi level differed by a median of 0.006 eV (2% of its depth), and for one in ten by over 0.04 eV (9%). Its effect on the mass differed by under 4% of the mass for nine in ten.", "HSE06, a screened hybrid": {"k_mesh": "2×2×2, shifted off Γ", "spin": "It was started with a moment, and the array's moments are all parallel. An edge's level is the two spins' mean.", "outcome": "The dopant mixes so strongly with the host's valence band that its holes are neither clearly free nor clearly bound, so they are given no number, Fermi level or mass.", "moment_bohr_magnetons": {"in_the_dopant's_sphere": 0.15, "in_its_neighbours'": 0.1}, "undoped_gap_eV": 2.223, "conduction_edge": {"shift_eV": 0.067, "weight_kept_percent": 99, "on_the_dopant_percent": 1.1, "split_in_the_minority_spin_between": [{"shift_eV": 0.054, "weight_percent": 67}, {"shift_eV": 0.102, "weight_percent": 33}], "minority_spin_over_majority_eV": 0.005}, "valence_edge": {"note": "It isn't well defined, since the dopant spreads its weight over levels that lie well apart.", "split_in_the_minority_spin_between": [{"shift_eV": -0.433, "weight_percent": 32}, {"shift_eV": 0.471, "weight_percent": 67}]}, "valence_band_at_the_level_that_one_hole_for_each_dopant_would_reach": {"slope_over_the_undoped_band's": 0.99, "at_each_pair_of_k_points": [1.01, 1.03, 0.99, 0.94], "with_only_the_seven_nearest_put_down_to_the_array": 0.9, "with_the_array's_own_slowing": 0.8, "weight_kept_percent": 63, "on_the_dopant_percent": 14.0, "mostly_in_its_shell": "p", "on_the_replaced_atom_when_undoped_percent": 2.3}, "impurity_bands_in_the_gap": [{"spin": "minority", "range_at_its_few_k_points_eV": [0.03, 0.47], "on_the_dopant_percent": 18, "on_its_neighbours_percent": 18, "can_hold_electrons": 2}], "energies_looked_at_eV": [-0.8, 5.8], "notes": ["Its k-mesh is too coarse to give a wide band's mean level or filling, and may part one such band into several entries."]}, "r²SCAN, a meta-GGA": {"k_mesh": "6×6×6, shifted off Γ", "spin": "It was started with a moment, and the array's moments are all parallel. An edge's level is the two spins' mean.", "outcome": "Each dopant gives 1 free hole to the host's valence band, or 1.5×10²¹ cm⁻³.", "moment_bohr_magnetons": {"in_the_dopant's_sphere": 0.05, "in_its_neighbours'": 0.03}, "undoped_gap_eV": 1.72, "gap_change_eV": -0.22, "conduction_edge": {"shift_eV": 0.075, "weight_kept_percent": 99, "on_the_dopant_percent": 1.0, "minority_spin_over_majority_eV": 0.003}, "valence_edge": {"shift_eV": 0.295, "weight_kept_percent": 72, "on_the_dopant_percent": 14.0, "split_in_the_minority_spin_between": [{"shift_eV": -0.453, "weight_percent": 27}, {"shift_eV": 0.319, "weight_percent": 72}], "minority_spin_over_majority_eV": 0.049}, "free_holes": {"with_the_dopant": {"fermi_level_below_the_valence_edge_eV": 0.127, "fermi_level_below_the_conduction_edge_eV": 1.628, "optical_mass_in_electron_masses": 0.721, "unscreened_plasma_energy_eV": 1.7}, "undoped_in_a_uniform_background": {"gap_change_eV": 0.039, "fermi_level_below_the_valence_edge_eV": 0.158, "optical_mass_in_electron_masses": 0.706, "unscreened_plasma_energy_eV": 1.72}, "undoped_with_rigid_bands": {"fermi_level_below_the_valence_edge_eV": 0.159, "optical_mass_in_electron_masses": 0.703, "unscreened_plasma_energy_eV": 1.72, "states_at_the_fermi_level_per_eV_cm3": 1.3e+22}, "rigid_bands'_change_with_spin_orbit_coupling": {"fermi_level's_depth_eV": 0.005, "optical_mass_percent": 0}}, "band_at_the_fermi_surface": {"slope_over_the_undoped_band's": 0.97, "at_each_pair_of_k_points": [0.99, 1.02, 0.98, 0.93], "with_only_the_seven_nearest_put_down_to_the_array": 0.88, "with_the_array's_own_slowing": 0.78, "weight_kept_percent": 61, "on_the_dopant_percent": 15.0, "mostly_in_its_shell": "p", "on_the_replaced_atom_when_undoped_percent": 2.3}, "scattering_potential_for_holes_eV_ang3": 76.0, "notes": ["The mass with the dopant is rough, and may change much with the cell, since the band keeps only 59% of its weight at the sampled k-points."]}, "TASK, a meta-GGA made for band gaps": {"k_mesh": "6×6×6, shifted off Γ", "spin": "It was started with a moment, and the array's moments are all parallel. An edge's level is the two spins' mean.", "outcome": "The dopant mixes so strongly with the host's valence band that its holes are neither clearly free nor clearly bound, so they are given no number, Fermi level or mass.", "moment_bohr_magnetons": {"cell": 0.73, "in_the_dopant's_sphere": 0.11, "in_its_neighbours'": 0.06}, "undoped_gap_eV": 1.99, "conduction_edge": {"shift_eV": 0.072, "weight_kept_percent": 99, "on_the_dopant_percent": 1.0, "split_in_the_minority_spin_between": [{"shift_eV": 0.06, "weight_percent": 67}, {"shift_eV": 0.103, "weight_percent": 33}], "minority_spin_over_majority_eV": 0.004}, "valence_edge": {"note": "It isn't well defined, since the dopant spreads its weight over levels that lie well apart.", "split_in_the_minority_spin_between": [{"shift_eV": -0.455, "weight_percent": 29}, {"shift_eV": 0.375, "weight_percent": 70}]}, "valence_band_at_the_level_that_one_hole_for_each_dopant_would_reach": {"slope_over_the_undoped_band's": 0.97, "at_each_pair_of_k_points": [0.99, 1.02, 0.98, 0.93], "with_only_the_seven_nearest_put_down_to_the_array": 0.88, "with_the_array's_own_slowing": 0.78, "weight_kept_percent": 62, "on_the_dopant_percent": 15.0, "mostly_in_its_shell": "p", "on_the_replaced_atom_when_undoped_percent": 2.3}, "impurity_bands_in_the_gap": [{"spin": "majority", "mean_eV": 0.1, "range_eV": [-0.11, 0.25], "filled_percent": 89, "on_the_dopant_percent": 14, "on_its_neighbours_percent": 14, "can_hold_electrons": 1}, {"spin": "minority", "mean_eV": 0.18, "range_eV": [-0.07, 0.37], "filled_percent": 58, "on_the_dopant_percent": 18, "on_its_neighbours_percent": 18, "can_hold_electrons": 2}], "energies_looked_at_eV": [-0.8, 5.6]}, "LAK, a meta-GGA made for gaps and bonding": {"k_mesh": "6×6×6, shifted off Γ", "spin": "It was started with a moment, and the array's moments are all parallel. An edge's level is the two spins' mean.", "outcome": "The dopant mixes so strongly with the host's valence band that its holes are neither clearly free nor clearly bound, so they are given no number, Fermi level or mass.", "moment_bohr_magnetons": {"cell": 0.64, "in_the_dopant's_sphere": 0.1, "in_its_neighbours'": 0.06}, "undoped_gap_eV": 2.134, "conduction_edge": {"shift_eV": 0.068, "weight_kept_percent": 99, "on_the_dopant_percent": 0.9, "minority_spin_over_majority_eV": -0.001}, "valence_edge": {"note": "It isn't well defined, since the dopant spreads its weight over levels that lie well apart.", "split_in_the_minority_spin_between": [{"shift_eV": -0.441, "weight_percent": 29}, {"shift_eV": 0.354, "weight_percent": 70}]}, "valence_band_at_the_level_that_one_hole_for_each_dopant_would_reach": {"slope_over_the_undoped_band's": 0.97, "at_each_pair_of_k_points": [0.99, 1.01, 0.97, 0.92], "with_only_the_seven_nearest_put_down_to_the_array": 0.87, "with_the_array's_own_slowing": 0.77, "weight_kept_percent": 61, "on_the_dopant_percent": 15.0, "mostly_in_its_shell": "p", "on_the_replaced_atom_when_undoped_percent": 2.3}, "impurity_bands_in_the_gap": [{"spin": "majority", "mean_eV": 0.11, "range_eV": [-0.08, 0.25], "filled_percent": 85, "on_the_dopant_percent": 15, "on_its_neighbours_percent": 15, "can_hold_electrons": 1}, {"spin": "minority", "mean_eV": 0.17, "range_eV": [-0.06, 0.35], "filled_percent": 60, "on_the_dopant_percent": 18, "on_its_neighbours_percent": 18, "can_hold_electrons": 2}], "energies_looked_at_eV": [-0.8, 5.7]}}, "run_times": ["PBEsol relaxation of a doped cell in VASP, 6 runs (64 atoms): 185 to 318 s each on 8 vCPUs (Intel Xeon).", "r²SCAN relaxation of a doped cell in VASP, 2 runs (64 atoms): 256 to 502 s each on 16 vCPUs (AMD EPYC).", "r²SCAN relaxation of a doped cell in VASP (64 atoms): 1,609 s on 32 vCPUs (AMD EPYC).", "r²SCAN bands of the doped cell in VASP (64 atoms): 378 s on 16 vCPUs (AMD EPYC).", "r²SCAN stress of the doped cell in VASP (64 atoms): 1,107 s on 16 vCPUs (AMD EPYC).", "r²SCAN stress of the undoped cell in VASP (64 atoms): 583 s on 8 vCPUs (AMD EPYC).", "r²SCAN bands of the doped cell in VASP (64 atoms): 460 s on 32 vCPUs (AMD EPYC).", "r²SCAN bands of the undoped cell in VASP (64 atoms): 522 s on 16 vCPUs (AMD EPYC).", "r²SCAN bands of the undoped cell with carriers in a uniform background in VASP (64 atoms): 533 s on 16 vCPUs (AMD EPYC).", "TASK bands of the doped cell in VASP (64 atoms): 387 s on 32 vCPUs (AMD EPYC).", "TASK bands of the undoped cell in VASP (64 atoms): 516 s on 16 vCPUs (AMD EPYC).", "TASK bands of the undoped cell with carriers in a uniform background in VASP (64 atoms): 526 s on 16 vCPUs (AMD EPYC).", "LAK bands of the doped cell in VASP (64 atoms): 405 s on 32 vCPUs (AMD EPYC).", "LAK bands of the undoped cell in VASP (64 atoms): 555 s on 16 vCPUs (AMD EPYC).", "LAK bands of the undoped cell with carriers in a uniform background in VASP (64 atoms): 528 s on 16 vCPUs (AMD EPYC).", "HSE06 bands of the doped cell in VASP (64 atoms): 1,905 s on 32 vCPUs (AMD EPYC).", "HSE06 bands of the undoped cell in VASP (64 atoms): 884 s on 32 vCPUs (AMD EPYC).", "HSE06 bands of the undoped cell with carriers in a uniform background in VASP (64 atoms): 770 s on 32 vCPUs (AMD EPYC)."]}